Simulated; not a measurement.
{"formula": "Nb2Pd8Pt", "space_group": "C2/m", "property": "Bader charges", "method": {"name": "r²SCAN, with Bader's analysis of the density", "program": "our DFT code", "known_error": "In our tests on over 100 crystals, our DFT code's and VASP's mean charges of an element differed by 0.01 e in the median, and by about 0.3 e at most, in perchlorates, where our DFT code's match a calculation with all the electrons."}, "notes": ["Sites are numbered by element in the order of the structure's list, and are given only where an element's atoms differ by 0.05 e or more.", "A Bader charge is not an oxidation state: in a salt it's usually smaller, and in an alloy it also counts how the atoms share the space.", "Our own script averages the atoms' charges, and gives any maximum of the density on a bond between two like atoms of a non-metal or metalloid to those atoms.", "Electrons between the atoms, as in an electride, count as an atom's unless the density has a maximum there.", "The values leave out spin–orbit coupling."], "structure": {"cell": {"a": 14.24, "b": 3.921, "c": 6.236, "beta": 105.46}, "sites": [["Nb", "4i", 0.3631, 0, 0.8153], ["Pd", "4i", 0.0893, 0, 0.4487], ["Pd", "4i", 0.1816, 0, 0.9071], ["Pd", "4i", 0.2691, 0, 0.3638], ["Pd", "4i", 0.4538, 0, 0.2608], ["Pt", "2a", 0, 0, 0]], "relaxed_in": "r²SCAN", "starting_structure": "a calculated one from the Alexandria database"}, "values": {"mean_charges_e": {"Nb": 1.56, "Pd": -0.3, "Pt": -0.71}, "charges_of_unlike_sites_e": {"Pd1": -0.26, "Pd2": -0.35, "Pd3": -0.38, "Pd4": -0.22}, "mean_basin_volumes_Å3": {"Nb": 12.5, "Pd": 15.7, "Pt": 17.6}}, "ground_state": {"method": "r²SCAN", "program": "our DFT code", "energy_above_hull_meV_per_atom": 16, "magnetic_order": "none"}, "run_times": {"this_property": ["Our DFT code, r²SCAN single point with Bader charges (11 atoms, 600 k-points): 26 s on 16 vCPUs (AMD EPYC)."]}}